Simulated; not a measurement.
{"formula": "Sr2Au4InGe3", "space_group": "P-4m2", "property": "orbital make-up of the electronic states", "method": {"name": "r²SCAN, with Löwdin's projections of the states", "program": "our DFT code", "known_error": "In our tests on 61 crystals, our DFT code and VASP agreed within 0.05 eV on a centre and 1 point on a share nine times in ten, but another choice of orbitals often changes a share by 10 to 60% of itself, and typically moves a centre by 0.1 eV, or by 0.3 for an early metal's d and 0.7 for a metal's p."}, "notes": ["Our DFT code projects the states on free atoms' orbitals, made orthogonal by Löwdin's method, and our own script averages over energy, so counts and shares are approximate.", "A shell's centre is the mean energy of the middle 80% of its filled states, over all its element's atoms, and its marks are the means around their 10% and 90% points. Its count includes its share of the bonds, so a formally empty shell has one too.", "Energies are from the Fermi level, and states are counted down to −12 eV, or −17 for In 5s, In 5p, Ge 4s and Ge 4p. A shell may have gaps between its marks, so its centre is a mean and needn't be a level. Weight in a distant band can pull a mark far out, and the centre too.", "Densities of states are of both spins, and are converged to about 5%, except beside narrow peaks and in dips. Those at the Fermi level are averaged over about 0.1 eV, so beside a steep edge they take in its tail.", "The rest of the states lies in shells that aren't named, such as most elements' outer s, or in no orbital, as between the atoms. Most metals' empty p shells aren't projected on, so their neighbours' counts and shares take in part of that weight.", "The empty d shell of Sr is projected on for the shares, and not for the counts.", "The d shell of Sr is wide enough to take in part of the neighbours' states, so its weight at the Fermi level can be too high.", "These states are calculated without spin–orbit coupling, which would split Au 5d and In 5p."], "structure": {"cell": {"a": 4.495, "c": 11.005}, "sites": [["Sr", "2g", 0, 0.5, 0.2374], ["Au", "1a", 0, 0, 0], ["Au", "1b", 0.5, 0.5, 0], ["Au", "2g", 0, 0.5, 0.6442], ["In", "1c", 0.5, 0.5, 0.5], ["Ge", "1d", 0, 0, 0.5], ["Ge", "2g", 0, 0.5, 0.8736]], "relaxed_in": "r²SCAN", "starting_structure": "a calculated one from the Alexandria database"}, "values": {"filled_shells": {"Au 5d": {"electrons_per_atom": 9.6, "centre_eV": -5.03, "lower_mark_eV": -6.1, "upper_mark_eV": -3.5}, "In 5s": {"electrons_per_atom": 1.4, "centre_eV": -5.61, "lower_mark_eV": -8.9, "upper_mark_eV": -1.5}, "In 5p": {"electrons_per_atom": 2.3, "centre_eV": -3.29, "lower_mark_eV": -8.5, "upper_mark_eV": -0.4}, "Ge 4s": {"electrons_per_atom": 1.7, "centre_eV": -8.53, "lower_mark_eV": -10.4, "upper_mark_eV": -2.4}, "Ge 4p": {"electrons_per_atom": 3.2, "centre_eV": -3.15, "lower_mark_eV": -6.3, "upper_mark_eV": -0.5}}, "states_at_the_fermi_level_per_eV_per_atom": 0.38, "mean_states_per_eV_per_atom_in_ranges_from_the_fermi_level": {"−1.5 to 0 eV": 0.44, "−0.3 to 0 eV": 0.39, "0 to 0.3 eV": 0.37, "0 to 1.5 eV": 0.31}, "shares_at_the_fermi_level_percent": {"Ge 4p": 40, "Sr 4d": 19, "Au 5d": 13, "In 5p": 11, "Ge 4s": 4, "In 5s": 2, "the rest": 10}, "states_at_the_fermi_level_per_eV_per_atom_of_its_element": {"Sr 4d": 0.37, "Au 5d": 0.12, "In 5s": 0.093, "In 5p": 0.41, "Ge 4s": 0.053, "Ge 4p": 0.51}}, "ground_state": {"method": "r²SCAN", "program": "our DFT code", "energy_above_hull_meV_per_atom": 8, "magnetic_order": "none"}, "notes_on_the_results": {"notes": ["Within 1.5 eV of the Fermi level the density of states, per eV and atom and averaged over about 0.1 eV, is highest (0.48) at −1.00 eV. It stays above half of that from −2.88 to +1.43 eV, which reaches beyond those 1.5 eV. Within 1.5 eV of the Fermi level it is lowest (0.18) at the upper end of that range."]}, "run_times": {"this_property": ["Our DFT code, r²SCAN single point with density of states, 2 runs (10 atoms, 256 k-points, 1,350-point k-mesh for the density of states): 36 to 38 s each on 16 vCPUs (AMD EPYC).", "Of these, the runs added for the analysis of the shells (methods run: r²SCAN) used 10 vCPU-minutes.", "Of these, the runs added for the analysis of the Fermi level (methods run: r²SCAN) used 9.6 vCPU-minutes.", "A calculation may also rest on runs that weren't added for it."]}}